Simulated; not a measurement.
{"formula": "PdAsO4", "space_group": "Cm", "property": "infrared spectrum", "method": {"name": "PBEsol+U (U = 3.5 eV on Pd), from the harmonic vibrations at Γ and the Born charges", "program": "dft", "known_error": "In our tests of r²SCAN on 200 measured infrared and Raman lines of 41 crystals, half of the frequencies were within 1.6% and nine in ten within 7%, soft ones worst, but no intensity was compared with a measurement; none of those tests was on a magnet or was in PBEsol+U."}, "notes": ["By symmetry, the optical modes are 20A′ + 13A″, seen in both Raman and infrared spectra.", "Only a few kinds of bond are examined in naming a mode's motion, so it may also stretch others.", "The lines are at their harmonic, transverse frequencies. Stability away from Γ wasn't calculated. Intensities are areas, averaged over directions and for a mole of the formula as it's written. A relative one has the largest as 100. Brackets give the direction of the field that is absorbed. Only the main shares of the kinetic energy are given.", "HSE06, or a U, can also open a gap in a crystal that is really a metal, and an insulator's response then doesn't apply to it.", "The remaining notes are on the crystal's structure and ground state.", "Without a U, r²SCAN can turn an insulating oxide or halide with moments into a metal.", "r²SCAN can give a metal moments that are too large, or that the real one lacks, and can choose the wrong order."], "caution": "Some of these results are doubtful; see the notes after them.", "values": {"infrared_active_lines": 33, "strongest_line_cm-1": null}, "structure": {"cell": {"a": 8.878, "b": 6.416, "c": 5.896, "beta": 128.17}, "sites": [["Pd", "2a", 0, 0, 0], ["Pd", "2a", 0.4943, 0, 0.2449], ["As", "2a", 0.0525, 0, 0.542], ["As", "2a", 0.5106, 0, 0.7398], ["O", "2a", 0.3038, 0, 0.7757], ["O", "2a", 0.3306, 0, 0.3609], ["O", "2a", 0.6542, 0, 0.1125], ["O", "2a", 0.6892, 0, 0.6889], ["O", "4b", 0.0052, 0.186, 0.7249], ["O", "4b", 0.4981, 0.3169, 0.2683]], "relaxed_in": "r²SCAN", "starting_structure": "a calculated one from the Open Quantum Materials Database"}, "ground_state": {"method": "r²SCAN", "program": "dft", "energy_above_hull_meV_per_atom": 90, "magnetic_order": "antiferromagnetic"}, "notes_on_the_results": {"notes": ["In r²SCAN the gap is under 0.3 eV, so the crystal was relaxed again in PBEsol+U, with a U of 3.5 eV on Pd. These results are for that crystal, and the structure that is given is the one from which it began. The new cell is 0.1% smaller, and its gap on the k-mesh is 0.18 eV. In PBEsol+U the gap is only 0.16 eV, under the 0.3 eV that we ask of an infrared spectrum. So the spectrum's numbers are only as calculated, and none but the number of lines counts as a value.", "The Born charges, as means over directions and each element's atoms, are 2.11 for Pd, 4.84 for As and −1.74 for O. A line's dipole needn't follow from the mean Born charges, since their principal values run from −0.68 to 4.82 for Pd, from 3.23 to 6.53 for As and from −3.09 to 0.47 for O.", "In this method a strain lowers the structure's energy, so it is mechanically unstable, and these values are for it undistorted.", "The crystal has no gap in r²SCAN, and a separate run found one of 1.23 eV in HSE06.", "The remaining notes are on the crystal's structure and ground state.", "The crystal's relaxation began in space group I4_1md with 12 atoms in the primitive cell, and didn't keep that symmetry.", "Against the structure on which the magnetic orders were first compared, the lowest one's relaxation strains the crystal by up to 8.5% and shifts atoms by up to 0.32 Å."]}, "run_times": {"this_property": ["PBEsol+U single point, 12 runs (24 atoms, spin-polarised): from 18 s to 43 s (both of those: 36 k-points) on 4 vCPUs (Intel Xeon), summing to 6.0 min.", "PBEsol+U single point, 2 runs (24 atoms, 192 k-points, spin-polarised): 31 to 37 s each on 16 vCPUs (Intel Xeon).", "PBEsol+U search for the lowest filling of the orbitals, 2 runs (24 atoms, 16 k-points, spin-polarised, light settings): 22 to 23 s each on 4 vCPUs (Intel Xeon).", "PBEsol+U relaxation (24 atoms, 72 k-points, spin-polarised, 8 steps): 21 s on 16 vCPUs (Intel Xeon).", "PBEsol+U single point with band energies, 2 runs (24 atoms, 192 k-points, spin-polarised): 32 s (bands at 144 k-points) and 41 s (bands at 27 k-points) on 16 vCPUs.", "PBEsol+U DFPT Γ-point phonons, permittivity and Born charges with their ground state (24 atoms, 192 k-points, further k-points of its own for the field's response, spin-polarised): 9.5 min on 16 vCPUs (Intel Xeon).", "PBEsol+U DFPT Γ-point phonons with their ground state (24 atoms, 605 k-points, spin-polarised): 34 min on 16 vCPUs (Intel Xeon).", "Together these used 13 vCPU-hours."]}}